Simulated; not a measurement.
{"formula": "YAlSe3", "space_group": "Pm", "property": "spin–orbit splittings at the band edges", "method": {"name": "r²SCAN with spin–orbit coupling", "program": "dft", "known_error": "In our tests on 11 semiconductors with no atom heavier than tellurium, r²SCAN's split-off energies were typically 5% under the measured ones (in Carrier and Wei, arXiv:cond-mat/0403409), while its gaps are usually too narrow, and its spin splittings have had only one test against measurement (Sakano et al., arXiv:1205.3005)."}, "notes": ["The bands, and so the gap, were made self-consistent with spin–orbit coupling, with no atom moved.", "Coordinates of k are in the reciprocal axes of the conventional cell.", "The remaining notes are on the crystal's structure and ground state.", "The gap in r²SCAN+rVV10 is typically 20 to 30% too narrow, by our tests."], "caution": "The crystal's structure or ground state is in some doubt; see the notes after the results.", "values": {"r²SCAN_gap_without_the_coupling_eV": 2.03, "r²SCAN_gap_with_the_coupling_eV": 1.98, "valence_top_at": "near k = (0, 0.08, 0)", "conduction_bottom_at": "Γ", "valence_spin_splitting_meV": 32, "conduction_spin_splitting_meV": 0, "conduction_spin_splitting_coefficient_α_eV_Å": 0.09}, "structure": {"cell": {"a": 7.271, "b": 3.862, "c": 10.435, "beta": 106.99}, "sites": [["Y", "1a", 0, 0, 0], ["Y", "1a", 0.2979, 0, 0.378], ["Al", "1b", 0.4366, 0.5, 0.0087], ["Al", "1b", 0.58, 0.5, 0.6494], ["Se", "1a", 0.4835, 0, 0.1542], ["Se", "1a", 0.7009, 0, 0.5586], ["Se", "1b", 0.0498, 0.5, 0.2097], ["Se", "1b", 0.136, 0.5, 0.8523], ["Se", "1b", 0.246, 0.5, 0.5571], ["Se", "1b", 0.6823, 0.5, 0.8941]], "relaxed_in": "r²SCAN+rVV10", "starting_structure": "a calculated one from the Alexandria database"}, "ground_state": {"method": "r²SCAN+rVV10", "program": "dft", "energy_above_hull_meV_per_atom": 65, "magnetic_order": "none"}, "notes_on_the_results": {"notes": ["Without the coupling, neither edge is a threefold level that lies clear of the other bands, so no split-off energy is given.", "Spins at the valence edge: the band's two branches lie 32 meV apart. The edge lies 0.136 Å⁻¹ from Γ, where time reversal makes them meet, and 34 meV higher than the band there. That is more than the splitting, so the edge has been moved by something else, and no linear coefficient describes it. Close to Γ the band's branches part by 2αk, with α of 0.27 eV Å roughly across [3 0 1] and next to nothing along it, which doesn't count as the edge's.", "Spins at the conduction edge: the band's two branches lie within 1 meV of each other. Near Γ they part by 2αk, with a linear coefficient α of 0.09 eV Å along [1 0 3], under 0.05 along [0 1 0], and next to nothing at right angles to both. The spins mix Rashba's pattern with Dresselhaus's. Their component along any one axis makes up at most 90% of their squared length, with each direction of k weighted by its splitting squared. Rashba's pattern makes up 25% of the spins' squared length, with the same weights.", "The remaining notes are on the crystal's structure and ground state.", "Another structure of this formula, one from Alexandria in space group Pm too but with its atoms arranged differently, lies 40 meV per atom below the crystal."]}, "run_times": {"this_property": ["r²SCAN single point, 2 runs (10 atoms): 14 s (36 k-points) and 28 s (140 k-points) on 4 vCPUs (Intel Xeon).", "r²SCAN single point with band energies (10 atoms, 36 k-points, bands at 91 k-points): 23 s on 16 vCPUs (Intel Xeon).", "r²SCAN single point with band energies (10 atoms, 36 k-points, bands at 15 k-points): 15 s on 4 vCPUs (Intel Xeon).", "r²SCAN+SOC single point with band energies (10 atoms, 36 k-points, with a search for the band edges over many further k-points): 77 s on 16 vCPUs (Intel Xeon).", "Together these used 30 vCPU-minutes."]}}